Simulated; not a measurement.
{"formula": "Pd3P2S8", "space_group": "P-3m1", "property": "point defect", "of": {"defect": "F on S's site", "site": ["S", "2d", "1/3", "2/3", 0.5972]}, "method": {"name": "HSE06 supercell at one k-point, with the atoms held where r²SCAN+rVV10 left them after a search in PBEsol, and corrected for its size", "program": "VASP 6.6.1, with our DFT code for the band gap and the permittivities, and pydefect 0.10.1 for the correction", "known_error": "Twenty donors' levels were 0.13 eV from measured ones on average, but the eight deeper than 0.1 eV were 0.3 off and the worst 1.2."}, "notes": ["Only the nearest neighbours are listed, so longer bonds may be left out.", "The remaining notes are on the crystal's structure and ground state.", "The gap in r²SCAN+rVV10 is typically 20 to 30% too narrow, by our tests."], "caution": "Some of these results are doubtful; see the notes after them.", "structure": {"cell": {"a": 6.882, "c": 7.242}, "sites": [["Pd", "3e", 0.5, 0, 0], ["P", "2d", "1/3", "2/3", 0.3333], ["S", "2d", "1/3", "2/3", 0.5972], ["S", "6i", 0.1794, 0.8206, 0.1872]], "relaxed_in": "r²SCAN+rVV10", "starting_structure": "a measured one from the Crystallography Open Database"}, "values": {"host_band_gap_eV": 2.6, "stable_charges": [1, 0, -1], "transition_levels": [{"charges": "+1/0", "above_valence_band_eV": 1.99, "below_conduction_band_eV": 0.61}, {"charges": "0/-1", "above_valence_band_eV": 2.06, "below_conduction_band_eV": 0.53}]}, "ground_state": {"method": "r²SCAN+rVV10", "program": "our DFT code", "energy_above_hull_meV_per_atom": 0, "magnetic_order": "none"}, "notes_on_the_results": {"notes": ["Charges from +1 to −1 were calculated, in a supercell of 52 atoms whose images lie 10.0 Å apart. There, at one mean-value k-point, away from Γ, VASP relaxed ten defect structures with PBEsol, and then, with r²SCAN+rVV10, the best at each charge that the defect held. A relaxation stops, often at its first step in the second functional, once it is predicted to gain under 4 meV more in the first or 8 meV in the second, and that gain is counted. One that runs out of steps may have up to 50 meV left. The size correction (after Kumagai and Oba) uses a static permittivity of 6.9 to 8.1 by axis. Of two sites it is on the one that is lowest at a charge of +1, by 1.73 eV in PBEsol. Its other charges were started only there, and on another site its levels may differ.", "VASP then ran HSE06 on four of the defect's structures and on the perfect cell, with the atoms held. Those are the states that were stable in r²SCAN or might become so, and the hybrid hasn't tested any other charge. The valence-band top is the perfect cell's highest level, moved by r²SCAN's step from its k-point to the true top, and the gap of 2.6 eV is HSE06's by our DFT code.", "As the Fermi level rises through the gap, the defect's charge goes from +1 to 0, then −1. (+1/0) lies 1.99 eV above the valence-band top and 0.61 eV below the conduction-band bottom. (0/−1) lies 2.06 eV above the valence-band top and 0.53 eV below the conduction-band bottom.", "Counting from the valence-band top, the study from r²SCAN+rVV10's energies, in the same gap, has (+1/−1) at 1.88 eV.", "At a charge of +1, it has 1 P at 1.57 Å, where S had 1 P at 1.91 Å, and lies 0.6 Å off the site. At a charge of 0, with one unpaired electron and 65% of the atoms' spin on one Pd, it has 1 P at 1.57 Å, where S had 1 P at 1.91 Å, and lies 0.6 Å off the site. At a charge of −1, it has 1 P at 1.70 Å, where S had 1 P at 1.91 Å, and lies 1.3 Å off the site.", "At a charge of +1, HSE06 leaves a force of 0.7 eV/Å, net of any in the perfect cell, on an atom, so that state might gain up to some tenths of an eV by relaxing.", "The charge 0 is stable by only 0.04 eV, which is within this method's error, so it may not be stable at all. In such a compound of Pd, HSE06's gap may be too wide as well as too narrow, and the levels' depths err with it."]}, "run_times": {"this_property": ["Our DFT code, r²SCAN single point, 2 runs (13 atoms): 10 s (48 k-points) and 12 s (144 k-points) on 4 vCPUs (AMD EPYC).", "Our DFT code, r²SCAN single point with band energies, 3 runs (13 atoms): from 9 s (48 k-points, bands at 19 k-points) to 13 s (48 k-points, bands at 40 k-points) on 4 vCPUs (AMD EPYC), summing to 33 s.", "Our DFT code, HSE06 single point (13 atoms, 48 k-points): 34 s on 16 vCPUs (AMD EPYC).", "Our DFT code, r²SCAN DFPT Γ-point phonons, permittivity and Born charges with their ground state (13 atoms, 4×4×4 k-mesh, further k-points of its own for the field's response): 40 s on 16 vCPUs (AMD EPYC).", "pydefect, finite-size charge corrections, 14 runs: 2 s each on 4 vCPUs, summing to 28 s.", "Its runs, timed or not, include those on the perfect crystal, and the semilocal search for the defect's structures."]}}